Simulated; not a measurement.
{"formula": "LiCa3OsO6", "space_group": "R-3c", "property": "lattice thermal conductivity", "of": {"temperature_K": 300}, "method": {"name": "the phonons' Boltzmann equation with three-phonon, four-phonon and isotope scattering but none by spins, and wave-like tunnelling between branches, on forces from r²SCAN", "program": "The DFT code, phono3py 4.13 and FourPhonon 1.3, with our own scripts for the force constants", "known_error": "In our test of r²SCAN near 300 K on 7 crystals with such strongly damped phonons, it was typically a factor of 1.4 from the measured value, and mostly too low. None of those was a metal or a magnet, or held hydrogen."}, "notes": ["The conductivity is a mean over directions, for the perfect lattice as it is at 0 K, whether or not that survives to this temperature.", "The force constants were fitted to the forces in 64 randomly displaced supercells, with Born charges found by perturbation theory with PBEsol+U, on the crystal as relaxed in that, with a U of 2.5 eV on Os.", "The forces are those of the antiferromagnetic state that was calculated, at 0 K. Heat that the spins carry is left out, and so is their scattering of phonons. That scattering would lower the lattice's part, above all where the spins are disordered. In our test at 300 K, MnF₂, MnO and MnTe, and NiO and Fe₂O₃ with a U, came out at 0.7 to 1.4 times their measured conductivities, but Cr₂O₃ at 3.4 times.", "The strongest bonds set the cubic forces' share, which says little of a loosely held atom.", "The carriers' medians are weighted by the heat that each mode carries, and that of the free path needn't be the product of the other two. These medians follow whichever modes still carry the heat, so more scattering can raise them.", "Branches are counted from the lowest at each wavevector.", "The phonons' mesh has 375 wavevectors, and a listed mode's share of the heat is that of all its equivalent wavevectors together. The modes nearest Γ also stand for the longer waves that the mesh misses, so their shares, and those of the lowest frequencies, depend on the mesh.", "Tunnelling between branches is in the conductivity, and is left out of the shares of the heat and of the medians.", "The heat capacity and the diffusivity too are the vibrations' alone.", "Wavevectors q are in the reciprocal axes of the conventional cell.", "The values leave out spin–orbit coupling.", "The remaining notes are on the crystal's structure and ground state.", "With spin–orbit coupling a gap in r²SCAN is usually too narrow, so it needn't be nearer the real one than the gap without.", "The magnetic orders were compared without spin–orbit coupling, which is strong on Os, and can change which is lowest.", "r²SCAN can choose the wrong magnetic order, or give one to a crystal that really has none."], "caution": "Some of these results are doubtful; see the notes after them.", "structure": {"cell": {"a": 9.254, "c": 10.748}, "sites": [["Li", "6a", 0, 0, 0.25], ["Ca", "18e", 0.3542, 0, 0.25], ["Os", "6b", 0, 0, 0], ["O", "36f", 0.0288, 0.1847, 0.3937]], "relaxed_in": "r²SCAN", "starting_structure": "a measured one from the Crystallography Open Database"}, "values": {"conductivity_W_per_m_K": 2.9, "conductivity_by_axis_W_per_m_K": {"a": 2.7, "b": 2.7, "c": 3.5}, "isotopically_pure_conductivity_W_per_m_K": 3.0, "conductivity_in_100_nm_grains_W_per_m_K": 2.4, "conductivity_by_axis_within_one_100_nm_grain_W_per_m_K": {"a": 2.2, "b": 2.2, "c": 2.8}, "frequency_below_which_heat_is_carried_in_100_nm_grains_cm-1": {"50%": 73, "90%": 241}, "percent_of_heat_by_the_lowest_three_branches_in_100_nm_grains": 71, "lattice_thermal_diffusivity_mm2_per_s": 1.1, "isochoric_heat_capacity_MJ_per_m3_K": 2.76, "heat_carriers": {"median_free_path_nm": 20, "median_speed_km_per_s": 3.3, "median_lifetime_ps": 5.6, "percent_of_heat_capacity_that_carries_half_the_heat": 0.54}, "frequency_below_which_heat_is_carried_cm-1": {"50%": 61, "90%": 198}, "percent_of_heat_by_frequency_cm-1": {"0 to 50": 38, "50 to 100": 40, "100 to 150": 10, "150 to 200": 2, "200 to 250": 3, "250 to 300": 2, "300 to 350": 1, "over 350": 4}, "percent_of_heat_by_branch": {"1": 20, "2": 28, "3": 28, "4": 3, "5": 3, "6": 2, "7 to 66": 15}, "modes_that_carry_the_most_heat": [{"branch": 3, "at": "q = (1/5, 0, 0)", "equivalent_wavevectors": 6, "frequency_cm-1": 49, "speed_km_per_s": 5.7, "lifetime_ps": 10, "percent_of_heat": 6.9}, {"branch": 2, "at": "q = (1/5, 0, 0)", "equivalent_wavevectors": 6, "frequency_cm-1": 29, "speed_km_per_s": 3.4, "lifetime_ps": 17, "percent_of_heat": 4.0}, {"branch": 2, "at": "q = (0, 1/5, 1/5)", "equivalent_wavevectors": 6, "frequency_cm-1": 38, "speed_km_per_s": 3.6, "lifetime_ps": 17, "percent_of_heat": 3.7}, {"branch": 2, "at": "q = (1/5, 0, 1/5)", "equivalent_wavevectors": 6, "frequency_cm-1": 38, "speed_km_per_s": 3.6, "lifetime_ps": 17, "percent_of_heat": 3.7}, {"branch": 3, "at": "q = (0, 0, 1/5)", "equivalent_wavevectors": 2, "frequency_cm-1": 40, "speed_km_per_s": 6.2, "lifetime_ps": 18, "percent_of_heat": 3.7}, {"branch": 1, "at": "q = (1/5, 0, 0)", "equivalent_wavevectors": 6, "frequency_cm-1": 26, "speed_km_per_s": 3.1, "lifetime_ps": 17, "percent_of_heat": 3.5}, {"branch": 3, "at": "q = (1/5, 0, 1/5)", "equivalent_wavevectors": 6, "frequency_cm-1": 62, "speed_km_per_s": 5.5, "lifetime_ps": 6.8, "percent_of_heat": 3.4}, {"branch": 3, "at": "q = (0, 1/5, 1/5)", "equivalent_wavevectors": 6, "frequency_cm-1": 61, "speed_km_per_s": 5.5, "lifetime_ps": 6.5, "percent_of_heat": 3.3}], "heat_capacity_weighted_anharmonic_linewidth_percent_of_frequency": 5.0, "cubic_forces_at_classical_thermal_displacements_percent_of_harmonic": 16, "four_phonon_percent_of_heat_carrying_phonons_scattering": 13, "tunnelling_percent_of_conductivity": 20}, "ground_state": {"method": "r²SCAN", "program": "dft", "energy_above_hull_meV_per_atom": 0, "magnetic_order": "antiferromagnetic"}, "notes_on_the_results": {"notes": ["The conductivity would be 13% higher without four-phonon scattering, and unchanged in the relaxation-time approximation.", "Our own correction for the longest sound waves, which phono3py's mesh samples poorly, gives 13% of the conductivity.", "The grains' walls are taken to scatter every phonon. The conductivity in grains includes 0.60 W/(m K) of tunnelling, which was calculated again with the walls' scattering added to the modes' widths. The values by axis within one grain include tunnelling.", "Tunnelling isn't calculated again for the mean values without four-phonon scattering and with one isotope of each element, but is held at 0.59 W/(m K).", "By the fitted force constants, the lowest optical mode at Γ is 125 cm⁻¹, moving the atoms mostly perpendicular to c, with 74% of its kinetic energy on Os, 15% on O and 10% on Ca; and the lowest mode of the waves that double the cell, at q = (0, 1/2, 1), is 81 cm⁻¹, with 75% of its kinetic energy on O and 24% on Ca. A mode can be low because its atoms are heavy, so these shares needn't show which atom is held most loosely.", "At 300 K its phonons are strongly damped. Heat then also shifts their frequencies, which is left out, and can change the value by a third or more.", "A separate calculation of its harmonic spectrum, by frozen waves, found no imaginary mode at its own wavevectors.", "The remaining notes are on the crystal's structure and ground state.", "Without a U, the gap in r²SCAN of a compound with moments on an open d shell can be several times too narrow."]}, "run_times": {"this_property": ["Drawing of randomly displaced supercells: 3 s on 4 vCPUs (AMD EPYC).", "r²SCAN single point, 68 runs (spin-polarised): from 16 s (66 atoms, 2×2×2 k-mesh) to 73 s (110 atoms, 12 k-points) on 16 vCPUs, summing to 37 min.", "PBEsol+U single point (22 atoms, 54 k-points, spin-polarised): 13 s on 4 vCPUs (AMD EPYC).", "PBEsol+U single point (22 atoms, 175 k-points, spin-polarised): 11 s on 16 vCPUs (AMD EPYC).", "PBEsol+U relaxation (22 atoms, 54 k-points, spin-polarised, 6 steps): 11 s on 16 vCPUs (AMD EPYC).", "PBEsol+U single point with band energies, 2 runs (22 atoms, 175 k-points, spin-polarised): 12 s (bands at 14 k-points) and 17 s (bands at 47 k-points) on 16 vCPUs (AMD EPYC).", "PBEsol+U DFPT permittivity and Born charges with their ground state (22 atoms, 108 k-points, further k-points of its own for the field's response, spin-polarised): 64 s on 16 vCPUs (AMD EPYC).", "phono3py and FourPhonon, phonon Boltzmann transport with three-phonon scattering and randomly sampled four-phonon processes, after a fit of force constants to given forces (22 atoms, 375 three-phonon q-points): 6.2 min on 16 vCPUs (Intel Xeon).", "Together these used 12 vCPU-hours."]}}